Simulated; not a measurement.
{"formula": "MnCo3Al4", "space_group": "P4/mmm", "property": "relaxed structure and formation energy", "method": {"name": "r²SCAN", "program": "dft", "known_error": "On magnetic metals in our tests, it missed measured formation enthalpies by 0.08 eV per atom and volumes by 2% on average. Its competing phases and elements may have used one too. Put on one zero, their energies agreed within 0.13 meV per atom in nine of ten, but about one magnetic run in fifty ended in another state."}, "notes": ["A learned potential took the relaxation's first steps, and DFT finished it. No distortion of lower symmetry was looked for, except any that an order of spins or orbitals brings, so the crystal may be unstable against one.", "The hull is built from a list of measured and predicted phases of these elements, in the same method. Most of those were relaxed by a learned potential and then loosely by DFT, which in a few left the potential's cell as it was.", "In our tests the cohesive energies of 22 transition metals missed by 0.4 eV per atom on average, and a compound carries its elements' errors in proportion.", "The states at the Fermi level are averaged over about 0.1 eV.", "A label such as Co1 counts that element's sites, in the structure's order.", "The formation energy is relative to antiferromagnetic δ-Mn (lower in r²SCAN than its usual form), ferromagnetic fcc Co (lower in r²SCAN than its usual form) and fcc Al.", "Our list of phases has no other structure of this formula, so none was compared.", "r²SCAN puts the magnetic metals Cr, Fe and Co too low in energy beside many of their compounds, so one that has been made can seem unstable, most of all where that element is among its competing phases. In our tests, the formation energies of CoSb, Co₂P, Zr₂Co, HfCo₂, FeGe, FeSi and Cr₃Si lay about 0.1 to 0.2 eV per atom above measured ones, but those of Pt's alloys with Cr or Fe (CrPt₃, FePt, FePt₃ and Fe₃Pt) lay about as far below.", "r²SCAN can give a metal moments that are too large, or that the real one lacks, and can choose the wrong order."], "values": {"formation_energy_eV_per_atom": -0.472, "energy_above_hull_meV_per_atom": 12, "cohesive_energy_eV_per_atom": 4.44, "band_gap_eV": 0.0, "states_at_fermi_level_per_eV_per_atom": 0.32, "unenhanced_sommerfeld_coefficient_mJ_per_K2_per_mol_of_atoms": 0.76, "density_g_per_cm3": 5.94, "volume_Å3_per_atom": 11.86, "magnetic_order": "ferrimagnetic", "kind_of_order_is_decided_in_this_method": true, "net_moment_μB_per_formula_unit": 1.97, "dimensions_of_bonding": 3, "is_polar": false, "nearest_neighbours_Å": {"Co–Al": 2.44, "Mn–Al": 2.6}, "neighbours": {"Mn": "8 Al at 2.60 Å and 4 Mn at 2.86 Å", "Co1": "8 Al at 2.46 Å and 6 Co (2 at 2.81 and 4 at 2.86 Å)", "Co2": "8 Al (4 at 2.44 and 4 at 2.47 Å) and 5 Co (1 at 2.81 and 4 at 2.86 Å)", "Al1": "4 Co at 2.44 Å, 4 Mn at 2.60 Å and 5 Al (1 at 2.77 and 4 at 2.86 Å)", "Al2": "8 Co (4 at 2.46 and 4 at 2.47 Å) and 6 Al (1 at 2.77, 1 at 2.79 and 4 at 2.86 Å)"}, "shortest_distances_of_other_pairs_Å": {"Mn–Co": 3.0}, "lowest_mixture_of_other_formulas": [{"formula": "CoAl", "space_group": "Pm-3m", "share_of_atoms": 0.75, "formation_energy_eV_per_atom": -0.537, "structure_is_from": "the Materials Project"}, {"formula": "MnAl", "space_group": "P4/mmm", "share_of_atoms": 0.25, "formation_energy_eV_per_atom": -0.324, "structure_is_from": "the Materials Project"}], "energy_above_that_mixture_meV_per_atom": 12}, "structure": {"cell": {"a": 2.859, "c": 11.612}, "sites": [["Mn", "1a", 0, 0, 0], ["Co", "1b", 0, 0, 0.5], ["Co", "2g", 0, 0, 0.2583], ["Al", "2h", 0.5, 0.5, 0.1412], ["Al", "2h", 0.5, 0.5, 0.3798]], "relaxed_in": "r²SCAN", "before_relaxation": {"source": "a calculated one from the Alexandria database", "space_group": "P4/mmm", "cell": {"a": 2.836, "c": 11.894}, "sites": [["Mn", "1a", 0, 0, 0], ["Co", "1b", 0, 0, 0.5], ["Co", "2g", 0, 0, 0.2577], ["Al", "2h", 0.5, 0.5, 0.1369], ["Al", "2h", 0.5, 0.5, 0.3785]]}}, "notes_on_the_results": {"notes": ["The relaxed crystal is itself among the listed phases, one from Alexandria."]}, "run_times": {"relaxation_and_ground_state": ["The learned potential PET-OMat, first guess at the structure, which DFT may not use (8 atoms): 9 s on 4 vCPUs (AMD EPYC).", "r²SCAN single point, 5 runs (spin-polarised): from 27 s to 2.7 min (both of those: 16 atoms, 216 k-points, light settings) on 4 vCPUs (AMD EPYC), summing to 7.9 min.", "r²SCAN single point (16 atoms, 216 k-points, spin-polarised, light settings): 82 s on 16 vCPUs (AMD EPYC).", "r²SCAN relaxation, 3 runs (spin-polarised, 6 steps): from 12 s (8 atoms, 392 k-points) to 14 s (16 atoms, 196 k-points) on 16 vCPUs (AMD EPYC), summing to 39 s.", "r²SCAN single point, 8 runs: from 7 s (8 atoms, 324 k-points, light settings) to 21 s (8 atoms, 864 k-points, spin-polarised) on 4 vCPUs (AMD EPYC), summing to 95 s.", "r²SCAN single point, 5 runs (16 atoms, spin-polarised): from 7 s to 11 s (both of those: 216 k-points, light settings) on 16 vCPUs (AMD EPYC), summing to 45 s.", "r²SCAN single point with band energies (8 atoms, 864 k-points, bands at 207 k-points, spin-polarised): 13 s on 16 vCPUs (AMD EPYC).", "Together these used 86 vCPU-minutes."]}}